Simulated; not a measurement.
{"conductor": "ZrSi2 (C49)", "space_group": "Cmcm (63)", "shape": "a free-standing (001) film", "atoms_in_the_bare_cut's_repeat": "Zr6Si12", "nominal_thickness_nm_at_r²SCAN's_lattice": 1.1, "series": ["The (001) films of ZrSi2 (C49)", "Conductors' bare films of about 1.15 nm in thickness"], "about": "The ballistic conductance counts the channels that are open along the current, with the atoms at rest. It's the most that this perfect periodic structure could pass, with ideal contacts, and isn't a resistivity: a real line conducts far less once it's longer than a mean free path, and roughness can scatter its surface's states most.", "method": "Plane-wave PAW DFT in VASP, in r²SCAN, PBEsol, RPBE and PBEsol+SOC, at 450 eV, with the datasets Si and Zr_sv, about 15 Å of vacuum and no dipole correction. The structure is r²SCAN's, and in PBEsol and RPBE it's scaled evenly to that method's own bulk volume, without being relaxed again. PBEsol+SOC adds spin–orbit coupling to PBEsol's converged potential, without further self-consistency. The self-consistent run, which gives the work function, has a Gaussian smearing of 0.06 eV, and k-points that span 60 Å or more. In its fixed potential we took the bands and their slopes at 104 k-points in r²SCAN. Our own script then continued each level linearly across its cell of that mesh, found the chemical potential at 300 K, and averaged the number of open channels over the electrons' energies. The bulk's values are calculated likewise, along the same direction. The nominal thickness is that of a layer that holds the conductor's atoms at the bulk's mean volume for an atom. The excess energy is at 0 K, over as much of the bulk crystal as its atoms make. 1 fΩ m² is 10⁻¹⁵ Ω m², and one quantum is 77.5 µS.", "structure_found_by": "It's a flat cut through the crystal. It keeps r²SCAN's bulk lattice along its plane, in the shortest repeat. PBEsol relaxed all its atoms, both as cut and from a shaken start with no symmetry. The shaken one ended no lower, to within 7 meV, so r²SCAN then relaxed the other. Longer repeats and other packings weren't searched, so it needn't be the lowest form, and a real film might reconstruct or break up. r²SCAN's relaxation has 0.1 eV of smearing, and k-points that span 40 Å or more. With those it also tried a start with parallel moments and one with mixed signs. No moment of 0.1 μB stayed that lowers the cell by 3 meV, so the final runs start with no spin.", "tests": "Our sums gave free electrons' exact conductance within 1% in one, two and three dimensions, but they can miscount at a node or a small gap, usually upwards, unless the mesh there is very fine. Several metals' bulk conductances are within about 1% of those that a second code, our DFT code, gave by another method, and CoSi's and CuAl2's within 3%. A finer mesh moved most tested bulks' by at most about 1%. In seven films, of Cu, Ru, Mo, NiAl, MoP, CoSi and NbAs, a cutoff of 600 eV, 5 Å more vacuum, denser k-points or a finer mesh for the bands moved r²SCAN's conductance by at most 1.1%, its excess energy by 0.4% and its work function by 0.03 eV (0.7%). ", "lab_check": "The conductance hasn't been checked against measurements. The work functions missed our check, on 24 clean faces of ten elements, in films of 1.5 nm or more, against Derry, Kern and Worth's recommended values (as arXiv:1902.07811 quotes them). On average r²SCAN's were 0.28 eV (5.9%) off, PBEsol's 0.20 eV (4.2%) and RPBE's 0.41 eV (8.7%), mostly too low, where our mark was 5%. Their changes between faces were 38 to 43% off, against a mark of 35%, though about 89% had the right sign.", "results": {"r²SCAN": {"ballistic_conductance_along": {"[100]": {"in_quanta_of_2e2_over_h_per_nm_of_width": 4.74, "per_area_of_the_cross_section_per_fOhm_m2": 0.334, "the_bulk's_per_fOhm_m2": 0.332, "over_the_bulk's": 1.01, "quanta_with_the_chemical_potential_shifted_by_eV": {"-0.2": 5.97, "-0.1": 5.46, "+0.1": 5.02, "+0.2": 4.46}, "conductivity_over_the_bulk's_if_all_states_had_one_lifetime": 0.847}, "[1-10]": {"in_quanta_of_2e2_over_h_per_nm_of_width": 3.85, "per_area_of_the_cross_section_per_fOhm_m2": 0.271, "the_bulk's_per_fOhm_m2": 0.226, "over_the_bulk's": 1.2, "quanta_with_the_chemical_potential_shifted_by_eV": {"-0.2": 5.25, "-0.1": 4.33, "+0.1": 3.99, "+0.2": 3.71}, "conductivity_over_the_bulk's_if_all_states_had_one_lifetime": 1.27}}, "density_of_states_at_the_chemical_potential_per_eV_and_atom_of_the_conductor": 0.223, "the_bulk's_density_of_states": 0.206, "work_function_eV": 4.34, "excess_energy_eV_per_atom": 0.293, "excess_energy_per_nominal_surface_J_m2": 1.54}, "PBEsol": {"lengths_scaled_by": 0.9918, "ballistic_conductance_along": {"[100]": {"in_quanta_of_2e2_over_h_per_nm_of_width": 4.83, "per_area_of_the_cross_section_per_fOhm_m2": 0.343, "the_bulk's_per_fOhm_m2": 0.34, "over_the_bulk's": 1.01, "quanta_with_the_chemical_potential_shifted_by_eV": {"-0.2": 6.12, "-0.1": 5.86, "+0.1": 5.15, "+0.2": 4.27}, "conductivity_over_the_bulk's_if_all_states_had_one_lifetime": 0.846}, "[1-10]": {"in_quanta_of_2e2_over_h_per_nm_of_width": 3.87, "per_area_of_the_cross_section_per_fOhm_m2": 0.275, "the_bulk's_per_fOhm_m2": 0.242, "over_the_bulk's": 1.14, "quanta_with_the_chemical_potential_shifted_by_eV": {"-0.2": 5.24, "-0.1": 4.5, "+0.1": 3.94, "+0.2": 3.43}, "conductivity_over_the_bulk's_if_all_states_had_one_lifetime": 1.12}}, "density_of_states_at_the_chemical_potential_per_eV_and_atom_of_the_conductor": 0.244, "the_bulk's_density_of_states": 0.217, "work_function_eV": 4.35, "excess_energy_eV_per_atom": 0.321, "excess_energy_per_nominal_surface_J_m2": 1.71}, "RPBE": {"lengths_scaled_by": 1.0066, "ballistic_conductance_along": {"[100]": {"in_quanta_of_2e2_over_h_per_nm_of_width": 4.83, "per_area_of_the_cross_section_per_fOhm_m2": 0.338, "the_bulk's_per_fOhm_m2": 0.341, "over_the_bulk's": 0.991, "quanta_with_the_chemical_potential_shifted_by_eV": {"-0.2": 5.9, "-0.1": 5.57, "+0.1": 4.99, "+0.2": 4.1}, "conductivity_over_the_bulk's_if_all_states_had_one_lifetime": 0.831}, "[1-10]": {"in_quanta_of_2e2_over_h_per_nm_of_width": 3.9, "per_area_of_the_cross_section_per_fOhm_m2": 0.273, "the_bulk's_per_fOhm_m2": 0.232, "over_the_bulk's": 1.18, "quanta_with_the_chemical_potential_shifted_by_eV": {"-0.2": 5.12, "-0.1": 4.57, "+0.1": 4.04, "+0.2": 3.38}, "conductivity_over_the_bulk's_if_all_states_had_one_lifetime": 1.25}}, "density_of_states_at_the_chemical_potential_per_eV_and_atom_of_the_conductor": 0.249, "the_bulk's_density_of_states": 0.232, "work_function_eV": 4.16, "excess_energy_eV_per_atom": 0.256, "excess_energy_per_nominal_surface_J_m2": 1.33}, "PBEsol+SOC": {"lengths_scaled_by": 0.9918, "ballistic_conductance_along": {"[100]": {"in_quanta_of_2e2_over_h_per_nm_of_width": 4.78, "per_area_of_the_cross_section_per_fOhm_m2": 0.339, "the_bulk's_per_fOhm_m2": 0.34, "over_the_bulk's": 1.0, "quanta_with_the_chemical_potential_shifted_by_eV": {"-0.2": 6.05, "-0.1": 5.77, "+0.1": 5.14, "+0.2": 4.24}, "conductivity_over_the_bulk's_if_all_states_had_one_lifetime": 0.838}, "[1-10]": {"in_quanta_of_2e2_over_h_per_nm_of_width": 3.82, "per_area_of_the_cross_section_per_fOhm_m2": 0.272, "the_bulk's_per_fOhm_m2": 0.241, "over_the_bulk's": 1.13, "quanta_with_the_chemical_potential_shifted_by_eV": {"-0.2": 5.17, "-0.1": 4.45, "+0.1": 3.92, "+0.2": 3.42}, "conductivity_over_the_bulk's_if_all_states_had_one_lifetime": 1.11}}, "density_of_states_at_the_chemical_potential_per_eV_and_atom_of_the_conductor": 0.244, "the_bulk's_density_of_states": 0.218}}, "agreement_on_the_conductance_per_area": {"[100]": {"range_across_methods_as_percent_of_their_mean": 3, "it_is": "within 3% of the bulk's in at least one method"}, "[1-10]": {"range_across_methods_as_percent_of_their_mean": 1, "it_is": "above the bulk's in every method"}}, "inside_the_film": {"about": "In r²SCAN. The shares of the conductance along [100] weigh each state by its projections on the atoms' spheres, which favour d orbitals.", "layers": 6, "spacings_of_the_top_layers_in_the_bulk_and_here_A": [[1.832, 1.769], [1.832, 1.887], [1.832, 1.824]], "percent_of_the_conductance_by_layer_from_the_top": [["ZrSi2", 18.6], ["ZrSi2", 15.7], ["ZrSi2", 15.7], ["ZrSi2", 15.7], ["ZrSi2", 15.7], ["ZrSi2", 18.6]]}, "structure_in_r²SCAN": {"repeat_A": [[3.689, 0.0, 0.0], [1.8445, 7.4313, 0.0]], "currents'_directions": {"[100]": [1.0, 0.0, 0.0], "[1-10]": [0.241, -0.971, 0.0]}, "atoms_A": [["Si", 5.533, -3.66, 7.631], ["Si", 5.533, 0.516, 7.383], ["Zr", 3.689, -1.548, 7.582], ["Si", 3.689, -3.719, 9.277], ["Si", 5.533, -0.771, 9.35], ["Zr", 1.844, -5.915, 9.276], ["Si", 5.533, -3.724, 11.202], ["Si", 5.533, 0.763, 11.162], ["Zr", 3.689, -1.564, 11.199], ["Si", 3.689, -3.707, 12.998], ["Si", 5.533, -0.763, 13.038], ["Zr", 1.844, -5.868, 13.001], ["Si", 5.533, -3.713, 14.923], ["Si", 5.533, 0.771, 14.85], ["Zr", 3.689, -1.516, 14.924], ["Si", 3.689, -3.771, 16.569], ["Si", 5.533, -0.516, 16.817], ["Zr", 1.844, -5.883, 16.618]]}, "run_times": ["r²SCAN relaxation of a bulk crystal, in VASP, 2 runs (6 atoms): 143 to 250 s each on 16 vCPUs (AMD EPYC, Intel Xeon).", "r²SCAN bands of a bulk crystal, in VASP (6 atoms): 4,991 s on 32 vCPUs (AMD EPYC).", "PBEsol relaxation of a bulk crystal, in VASP, 2 runs (6 atoms): 55 to 274 s each on 16 vCPUs (AMD EPYC, Intel Xeon).", "PBEsol bands of a bulk crystal, in VASP (6 atoms): 1,603 s on 32 vCPUs (Intel Xeon).", "RPBE relaxation of a bulk crystal, in VASP, 2 runs (6 atoms): 57 to 218 s each on 16 vCPUs (AMD EPYC, Intel Xeon).", "RPBE bands of a bulk crystal, in VASP (6 atoms): 1,637 s on 32 vCPUs (AMD EPYC).", "PBEsol bands with spin–orbit coupling of a bulk crystal, in VASP (6 atoms): 8,973 s on 32 vCPUs (Intel Xeon).", "PBEsol relaxation of a film, in VASP, 2 runs (18 atoms): 841 to 1,202 s each on 16 vCPUs (AMD EPYC, Intel Xeon).", "r²SCAN relaxation of a film, in VASP (18 atoms): 2,279 s on 16 vCPUs (AMD EPYC).", "r²SCAN single point of a film, in VASP, 2 runs (18 atoms): 955 to 1,372 s each on 16 vCPUs (AMD EPYC, Intel Xeon).", "r²SCAN bands of a film, in VASP (18 atoms): 2,945 s on 16 vCPUs (Intel Xeon).", "r²SCAN single point of a bulk crystal, in VASP (6 atoms): 322 s on 16 vCPUs (AMD EPYC).", "PBEsol bands of a film, in VASP (18 atoms): 1,836 s on 16 vCPUs (AMD EPYC).", "PBEsol single point of a bulk crystal, in VASP (6 atoms): 247 s on 16 vCPUs (AMD EPYC).", "RPBE bands of a film, in VASP (18 atoms): 542 s on 32 vCPUs (AMD EPYC).", "RPBE single point of a bulk crystal, in VASP (6 atoms): 207 s on 16 vCPUs (AMD EPYC).", "PBEsol bands with spin–orbit coupling of a film, in VASP (18 atoms): 4,403 s on 16 vCPUs (AMD EPYC)."]}